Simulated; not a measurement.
{"formula": "YAuSn", "space_group": "P6_3mc", "property": "Seebeck coefficient against doping and temperature", "of": {"carriers": "holes"}, "method": {"name": "Boltzmann equation at a constant relaxation time, on HSE06's bands with spin–orbit coupling, as our own script fitted them to its levels and r²SCAN's", "program": "The DFT code and BoltzTraP2 26.3.1", "known_error": "In our tests on five undoped semimetals at 300 K, it had the wrong sign in two, and missed the measured coefficients by 8 to 79 μV/K, while it gave another, Fe₂VAl, a false gap of about 1 eV. In later tests with the DFT code on ScAs and WSi₂, whose bands overlap by over 1 eV, it had the right signs, and missed their small coefficients by up to 7 μV/K. Our only test on a doped crystal whose bands overlap by over 0.1 eV in r²SCAN was Cu₃SbSe₄, which is really a semiconductor, and there it missed measured coefficients by up to 370 μV/K."}, "notes": ["BoltzTraP2 interpolated the bands from 667 k-points that symmetry leaves distinct, and misses further points near the edges by about 3 meV.", "Each mass is that of one parabolic band with as many holes and the same conductivity or Seebeck coefficient. Those are of the holes alone, and count the undoped crystal's own among them. The Seebeck mass is null where no such band was found.", "The values without an axis are for grains of all orientations side by side.", "While one sign of carrier conducts, the coefficient depends on how the relaxation time changes with energy, and not on its length. The second set of values has scattering in proportion to the density of states, which in doped crystals missed measurements by more, nearly always falling short, and sometimes had the wrong sign. Among undoped semimetals it had the measured sign in CoSi, NbP, NbAs, TaAs and ScAs, but on r²SCAN's bands not in Fe₂VAl.", "Doping only moves the Fermi level in the static crystal's bands, which is crude at 10²¹ per cm³. Phonon drag and polarons are left out, and whether the crystal can be so doped or so heated isn't calculated.", "The remaining notes are on the crystal's structure and ground state.", "A real form can lie above another if it is made at high pressure or temperature. DFT can also misrank two forms, as r²SCAN puts rutile above anatase, and hcp Co above bcc."], "caution": "Some of these results are doubtful; see the notes after them.", "values": {"net_doping_per_cm3": [1e+18, 1e+19, 1e+20, 1e+21], "seebeck_coefficient_microvolt_per_K": {"300 K": [-15, -15, -11, 2], "600 K": [-20, -19, -12, 11], "900 K": [-19, -19, -11, 22]}, "seebeck_coefficient_with_scattering_by_density_of_states_microvolt_per_K": {"300 K": [61, 62, 76, -30], "600 K": [94, 93, 84, -44], "900 K": [80, 79, 68, -48]}, "seebeck_coefficient_by_axis_microvolt_per_K": {"a": {"300 K": [-13, -13, -9, -2], "600 K": [-16, -15, -9, 4], "900 K": [-14, -13, -6, 14]}, "c": {"300 K": [-26, -26, -20, 18], "600 K": [-41, -40, -28, 37], "900 K": [-48, -47, -33, 54]}}, "conductivity_over_relaxation_time_1e18_per_ohm_m_s": {"300 K": [48, 48, 46, 72], "600 K": [50, 50, 49, 72], "900 K": [53, 53, 52, 72]}, "conductivity_over_relaxation_time_by_axis_1e18_per_ohm_m_s": {"a": {"300 K": [61, 61, 59, 85], "600 K": [63, 63, 62, 85], "900 K": [67, 67, 66, 86]}, "c": {"300 K": [22, 22, 20, 45], "600 K": [23, 23, 22, 45], "900 K": [26, 26, 25, 45]}}, "undoped_seebeck_coefficient_microvolt_per_K": {"300 K": -15, "600 K": -20, "900 K": -19}, "undoped_seebeck_coefficient_with_scattering_by_density_of_states_microvolt_per_K": {"300 K": 61, "600 K": 94, "900 K": 80}, "undoped_seebeck_coefficient_by_axis_microvolt_per_K": {"a": {"300 K": -13, "600 K": -16, "900 K": -14}, "c": {"300 K": -26, "600 K": -41, "900 K": -48}}, "undoped_conductivity_over_relaxation_time_1e18_per_ohm_m_s": {"300 K": 48, "600 K": 50, "900 K": 53}, "undoped_conductivity_over_relaxation_time_by_axis_1e18_per_ohm_m_s": {"a": {"300 K": 61, "600 K": 63, "900 K": 67}, "c": {"300 K": 22, "600 K": 23, "900 K": 26}}, "undoped_carriers_of_each_sign_per_cm3": {"300 K": 2.1e+20, "600 K": 2.4e+20, "900 K": 2.8e+20}, "fermi_level_below_the_valence_band_top_eV": {"300 K": [0.67, 0.68, 0.7, 1.22], "600 K": [0.7, 0.7, 0.73, 1.21], "900 K": [0.73, 0.74, 0.76, 1.19]}, "conductivity_mass_in_electron_masses": {"300 K": [0.17, 0.17, 0.17, 0.39], "600 K": [0.18, 0.18, 0.18, 0.39], "900 K": [0.19, 0.19, 0.2, 0.39]}, "seebeck_mass_in_electron_masses": {"300 K": [0.18, 0.18, 0.19, null], "600 K": [0.18, 0.18, 0.19, 0.18], "900 K": [0.19, 0.19, 0.19, 0.25]}, "highest_power_factor_over_relaxation_time_1e10_W_per_m_K2_s": {"300 K": 0.66, "600 K": 1.7, "900 K": 3.5}, "doping_at_that_power_factor_per_cm3": {"300 K": 4e+20, "600 K": 5e+20, "900 K": 1e+21}, "seebeck_coefficient_at_that_power_factor_microvolt_per_K": {"300 K": 11, "600 K": 17, "900 K": 22}, "overlap_of_these_bands_eV": 0.76}, "structure": {"cell": {"a": 4.669, "c": 7.481}, "sites": [["Y", "2a", 0, 0, 0], ["Au", "2b", "1/3", "2/3", 0.1712], ["Sn", "2b", "1/3", "2/3", 0.775]], "relaxed_in": "r²SCAN", "starting_structure": "a measured one from the Crystallography Open Database"}, "ground_state": {"method": "r²SCAN", "program": "dft", "energy_above_hull_meV_per_atom": 51, "magnetic_order": "none"}, "notes_on_the_results": {"notes": ["The bands are r²SCAN's, corrected by a fit to HSE06's own levels at 50 k-points. Near the edges the fit misses a point that is left out of it by about 14 meV, on average.", "The bands have an overlap of 0.76 eV, against an overlap of 0.65 eV in r²SCAN with spin–orbit coupling. A narrow gap or an overlap can change much with the method, and these results with it.", "Within 0.3 eV of their top, the valence bands have maxima at Γ (one valley).", "If the real crystal has a gap, even HSE06 may leave it too narrow or closed, since the structure was relaxed without one, which can move the bonds that set it.", "The undoped crystal's own electrons and holes change the coefficient by 10 μV/K or more up to 10²⁰ per cm³ at 300 K, up to 10²⁰ at 600 K and up to 10²⁰ at 900 K, and the second set's often at heavier doping and lower temperature too. Those values, of which some even have their sign reversed, hang on the overlap, and on giving electrons and holes the same relaxation time.", "The undoped values hang on the overlap, and the coefficient above all on the assumption that electrons and holes have the same relaxation time. At 300, 600 and 900 K the two sets disagree even in its sign, so the bands alone don't settle it.", "The highest power factor is sought among the dopings of 10¹⁷ to 10²¹ per cm³ that give the coefficient the carriers' own sign, and leave the Fermi level within 0.5 eV of the overlap. At 900 K it is still rising at one of those limits. At 300, 600 and 900 K its coefficient is under 100 μV/K in size, so the carriers' own conduction of heat would leave a poor thermoelectric.", "The remaining notes are on the crystal's structure and ground state.", "The crystal lies 51 meV per atom above another structure of this formula, one built by analogy with a form of HoAuSn, in space group F-43m."]}, "run_times": {"this_property": ["r²SCAN+SOC single point with band energies, 10 runs (6 atoms, 486 k-points): from 13 s (bands at 8 k-points) to 32 s (bands at 125 k-points) on 16 vCPUs (AMD EPYC), summing to 3.9 min.", "Gaussian-process model of a hybrid's correction to the bands, 4 runs: 2 to 6 s each on 4 vCPUs (Intel Xeon), summing to 14 s.", "HSE06+SOC single point with band energies, 3 runs (6 atoms, 48 k-points, light settings): from 2.0 min (bands at 12 k-points) to 2.6 min (bands at 18 k-points) on 16 vCPUs (AMD EPYC), summing to 7.0 min.", "BoltzTraP2, band interpolation and Boltzmann transport (6 atoms, 20 bands, 667 irreducible k-points): 32 s on 4 vCPUs (Intel Xeon).", "BoltzTraP2, band interpolation and search for valleys (6 atoms, 20 bands, 667 irreducible k-points): 25 s on 4 vCPUs (Intel Xeon).", "Together these used 3.0 vCPU-hours."]}}